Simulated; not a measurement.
{"formula": "Sr2ScPaO6", "space_group": "P2_1/c", "property": "electric field gradients and quadrupole couplings", "method": {"name": "r²SCAN", "program": "dft", "known_error": "In our tests on 74 crystals, 83 quadrupole couplings of various elements lay typically 10% from the measured ones, and within 25% four times in five, though small ones can be far off."}, "notes": ["The gradients are for atoms at rest. Vzz is the tensor's principal value of largest size. A coupling is the size of eQVzz/h, for the isotope's tabulated quadrupole moment Q (Stone, IAEA, INDC(NDS)-0833, 2021). A site's number counts its element's sites in the structure's order. The gradients are calculated with harder PAW data than usual, which can change the gradients at elements other than Pa by about a tenth.", "Spin–orbit coupling is left out, which can move the gradients at and beside Pa. In our tests it moved some heavy elements' by next to nothing, and Bi's in Bi₂Se₃ by over half.", "The remaining notes are on the crystal's structure and ground state.", "Few compounds of Pa have been made, so a missing competing phase is likelier than usual.", "Where empty 5f levels set the gap, that in r²SCAN can be far narrower than a hybrid functional's, and we haven't tested it against measurement.", "With spin–orbit coupling a gap in r²SCAN is usually too narrow, so it needn't be nearer the real one than the gap without."], "caution": "Some of these results are doubtful; see the notes after them.", "structure": {"cell": {"a": 5.87, "b": 5.95, "c": 10.172, "beta": 124.99}, "sites": [["Sr", "4e", 0.2394, 0.0385, 0.7493], ["Sc", "2a", 0, 0, 0], ["Pa", "2d", 0.5, 0, 0.5], ["O", "4e", 0.1599, 0.2119, 0.4543], ["O", "4e", 0.2402, 0.7073, 0.4532], ["O", "4e", 0.3337, 0.0269, 0.2467]], "relaxed_in": "r²SCAN", "starting_structure": "a calculated one from the Alexandria database"}, "values": {"sites": {"Sr": {"Vzz_1e21_V_per_m2": -5.0, "asymmetry": 0.24, "isotope": "87Sr", "quadrupole_coupling_size_MHz": 36.8, "highest_NQR_line_MHz": 6.11}, "Sc": {"Vzz_1e21_V_per_m2": 0.57, "asymmetry": 0.38, "isotope": "45Sc", "quadrupole_coupling_size_MHz": 3.03, "highest_NQR_line_MHz": 0.639}, "Pa": {"Vzz_1e21_V_per_m2": 9.07, "asymmetry": 0.48, "Vzz_axis": "at 47° to its shortest bond (to O)"}, "O1": {"Vzz_1e21_V_per_m2": 1.25, "asymmetry": 0.51, "isotope": "17O", "quadrupole_coupling_size_MHz": 0.774, "highest_NQR_line_MHz": 0.222}, "O2": {"Vzz_1e21_V_per_m2": 1.23, "asymmetry": 0.57, "isotope": "17O", "quadrupole_coupling_size_MHz": 0.76, "highest_NQR_line_MHz": 0.216}, "O3": {"Vzz_1e21_V_per_m2": -0.8, "asymmetry": 0.81, "isotope": "17O", "quadrupole_coupling_size_MHz": 0.496, "highest_NQR_line_MHz": 0.135}}}, "ground_state": {"method": "r²SCAN", "program": "dft", "energy_above_hull_meV_per_atom": 0, "magnetic_order": "none"}, "notes_on_the_results": {"notes": ["Where the asymmetry is near 1, Vzz's sign and axis say little."]}, "run_times": {"this_property": ["r²SCAN single point with electric field gradients (20 atoms, 140 k-points, 800 eV cutoff): 23 s on 16 vCPUs (Intel Xeon)."]}}